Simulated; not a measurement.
{"formula": "YAg3Te3", "space_group": "R-3", "property": "infrared spectrum", "method": {"name": "r²SCAN+rVV10, from the harmonic vibrations at Γ and the Born charges, with the response to a field in r²SCAN", "program": "dft", "known_error": "In our tests of r²SCAN on 200 measured infrared and Raman lines of 41 crystals, half of the frequencies were within 1.6% and nine in ten within 7%, soft ones worst, but no intensity was compared with a measurement."}, "notes": ["By symmetry, the optical modes are 7Ag + 7Eg, seen in Raman spectra alone; and 6Au + 6Eu, seen in infrared spectra alone.", "Only a few kinds of bond are examined in naming a mode's motion, so it may also stretch others.", "The lines are at their harmonic, transverse frequencies. Stability away from Γ wasn't calculated. Intensities are areas, averaged over directions and for a mole of the formula as it's written. A relative one has the largest as 100, and is null where symmetry forbids the line. Brackets give the direction of the field that is absorbed. Only the main shares of the kinetic energy are given.", "The values leave out spin–orbit coupling.", "The remaining notes are on the crystal's structure and ground state.", "r²SCAN+rVV10 puts Cu's and Ag's filled d levels too high, so such a compound's gap is typically 0.6 to 1.1 eV too narrow, and can close.", "With spin–orbit coupling a gap in r²SCAN+rVV10 is usually too narrow, so it needn't be nearer the real one than the gap without."], "structure": {"cell": {"a": 7.726, "c": 21.998}, "sites": [["Ag", "18f", 0.0058, 0.3626, 0.3693], ["Y", "6c", 0, 0, 0.1677], ["Te", "18f", 0.0007, 0.3187, 0.5734]], "relaxed_in": "r²SCAN+rVV10", "starting_structure": "a calculated one from the Open Quantum Materials Database"}, "values": {"infrared_active_lines": 12, "strongest_line_cm-1": 142, "its_intensity_km_per_mol": 461, "total_intensity_km_per_mol": 1213, "highest_polar_longitudinal_frequency_cm-1": 173, "lines": [{"frequency_cm-1": 33, "symmetry": "Eg", "relative_intensity": null, "raman_active": true, "kinetic_energy": "Ag 58%, Te 39%"}, {"frequency_cm-1": 34, "symmetry": "Ag", "relative_intensity": null, "raman_active": true, "kinetic_energy": "Ag 75%"}, {"frequency_cm-1": 41, "symmetry": "Au (∥ c)", "relative_intensity": 0, "raman_active": false, "kinetic_energy": "Ag 87%"}, {"frequency_cm-1": 51, "symmetry": "Eu (⊥ c)", "relative_intensity": 4, "raman_active": false, "kinetic_energy": "Ag 80%, Te 16%"}, {"frequency_cm-1": 52, "symmetry": "Ag", "relative_intensity": null, "raman_active": true, "kinetic_energy": "Ag 63%, Te 33%"}, {"frequency_cm-1": 53, "symmetry": "Eg", "relative_intensity": null, "raman_active": true, "kinetic_energy": "Ag 83%, Te 17%"}, {"frequency_cm-1": 58, "symmetry": "Au (∥ c)", "relative_intensity": 0, "raman_active": false, "kinetic_energy": "Ag 53%, Te 43%"}, {"frequency_cm-1": 61, "symmetry": "Eg", "relative_intensity": null, "raman_active": true, "kinetic_energy": "Ag 66%, Te 31%"}, {"frequency_cm-1": 64, "symmetry": "Eu (⊥ c)", "relative_intensity": 7, "raman_active": false, "kinetic_energy": "Ag 56%, Te 37%"}, {"frequency_cm-1": 76, "symmetry": "Ag", "relative_intensity": null, "raman_active": true, "kinetic_energy": "Y 45%, Ag 39%, Te 16%"}, {"frequency_cm-1": 81, "symmetry": "Eu (⊥ c)", "relative_intensity": 1, "raman_active": false, "kinetic_energy": "Ag 62%, Te 20%, Y 18%"}, {"frequency_cm-1": 90, "symmetry": "Ag", "relative_intensity": null, "raman_active": true, "kinetic_energy": "Ag 75%, Y 19%"}, {"frequency_cm-1": 97, "symmetry": "Eg", "relative_intensity": null, "raman_active": true, "kinetic_energy": "Te 46%, Y 38%, Ag 16%"}, {"frequency_cm-1": 102, "symmetry": "Au (∥ c)", "relative_intensity": 5, "raman_active": false, "kinetic_energy": "Ag 60%, Te 27%", "motion": "stretches Ag–Te"}, {"frequency_cm-1": 118, "symmetry": "Eg", "relative_intensity": null, "raman_active": true, "kinetic_energy": "Te 76%, Ag 23%", "motion": "stretches Ag–Te"}, {"frequency_cm-1": 123, "symmetry": "Eu (⊥ c)", "relative_intensity": 22, "raman_active": false, "kinetic_energy": "Te 79%", "motion": "stretches Ag–Te"}, {"frequency_cm-1": 125, "symmetry": "Ag", "relative_intensity": null, "raman_active": true, "kinetic_energy": "Te 71%, Ag 24%", "motion": "stretches Ag–Te"}, {"frequency_cm-1": 130, "symmetry": "Au (∥ c)", "relative_intensity": 36, "raman_active": false, "kinetic_energy": "Te 54%, Ag 31%", "motion": "stretches Ag–Te"}, {"frequency_cm-1": 135, "symmetry": "Eu (⊥ c)", "relative_intensity": 36, "raman_active": false, "kinetic_energy": "Te 47%, Ag 42%", "motion": "stretches Ag–Te"}, {"frequency_cm-1": 135, "symmetry": "Au (∥ c)", "relative_intensity": 16, "raman_active": false, "kinetic_energy": "Te 79%", "motion": "stretches Ag–Te"}, {"frequency_cm-1": 135, "symmetry": "Ag", "relative_intensity": null, "raman_active": true, "kinetic_energy": "Te 74%", "motion": "stretches Ag–Te"}, {"frequency_cm-1": 140, "symmetry": "Eg", "relative_intensity": null, "raman_active": true, "kinetic_energy": "Ag 51%, Te 48%", "motion": "stretches Ag–Te"}, {"frequency_cm-1": 142, "symmetry": "Eu (⊥ c)", "relative_intensity": 100, "raman_active": false, "kinetic_energy": "Te 53%, Y 42%"}, {"frequency_cm-1": 143, "symmetry": "Ag", "relative_intensity": null, "raman_active": true, "kinetic_energy": "Te 88%", "motion": "stretches Ag–Te"}, {"frequency_cm-1": 149, "symmetry": "Au (∥ c)", "relative_intensity": 36, "raman_active": false, "kinetic_energy": "Y 45%, Te 36%, Ag 19%"}, {"frequency_cm-1": 157, "symmetry": "Eg", "relative_intensity": null, "raman_active": true, "kinetic_energy": "Y 55%, Te 43%"}]}, "ground_state": {"method": "r²SCAN+rVV10", "program": "dft", "energy_above_hull_meV_per_atom": 11, "magnetic_order": "none"}, "notes_on_the_results": {"notes": ["The Born charges, as means over directions and each element's atoms, are 1.04 for Ag, 4.42 for Y and −2.52 for Te. A line's dipole needn't follow from the mean Born charges, since their principal values run from −3.10 to −1.41 for Te."]}, "run_times": {"this_property": ["r²SCAN+rVV10 finite-difference Γ-point phonons with their ground state (14 atoms, 4×4×4 k-mesh): 3.3 min on 16 vCPUs (Intel Xeon).", "r²SCAN DFPT permittivity and Born charges with their ground state (14 atoms, 4×4×4 k-mesh, further k-points of its own for the field's response): 1.8 min on 16 vCPUs (AMD EPYC).", "Together these used 81 vCPU-minutes."]}}